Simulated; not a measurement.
{"material": "amorphous SiO₂/largely crystalline HfO₂ with an oxide layer of 50% Ce and 50% Nb", "family": "dipole layers between amorphous silica and largely crystalline hafnia", "design": {"dopant": "Nb", "codopant": "Ce", "share": 50}, "added_cations_1e14_per_cm2": {"Ce": 3.63, "Nb": 3.63}, "method": "Learned potentials made this structure. NEP89 quenched the two films, and PET-MAD relaxed them, and then, with every mass set to 25 u, melted the middle of the stack at 5000 K, held it at 3200 K for 4.5 ps, cooled it to 1400 K in 9 ps and then to 100 K, and relaxed it. r²SCAN at 500 eV (PAW, Γ point, dipole correction) then relaxed it for up to 12 steps, towards 0.12 eV/Å. Atoms tagged 0 stayed where the potentials put them, and those tagged 2 moved as one body. The undoped stacks' and crystalline oxides' values were calculated beforehand in the DFT code, with the same PAW files. A threshold shift is the vacuum step of a blank, which is the same stack with a layer of HfO₂, less this stack's.", "check_against_measurements": "This method missed its check: for six elements, differences between mean shifts were 0.32 V off, where 0.25 was allowed and predicting no change gives 0.44. That supports a large change's direction, and not its size. The other quantities are unchecked. No measured shift was compared for Ce. No measured shift was compared for Nb.", "limits": "There is no silicon channel, gate metal or fixed charge, and the layer was put at the interface by hand. The potentials have no explicit long-range electrostatics. PET-MAD's energies favour large dipoles more than r²SCAN's do, so it probably exaggerates differences between layers. The slab's free faces can set its gap. The melt's height is fixed by an assumed volume for each oxide, which the added thickness mostly repeats.", "note": "This is one small glass. Its step scatters from glass to glass by 0.6 to 1.2 V, depending on the layer, so only the mean of many is a prediction. A state's shares are as the DFT code divides it among the atoms, and another division would give other shares.", "zero_of_the_shifts": "The blank only adds HfO₂ to HfO₂, which should shift nothing, yet its vacuum step lies 0.26 ± 0.05 V from that of the stack with no layer, for an unknown cause. So the zero of these shifts is unsure by about that much, and those from the blank were mostly more negative than the measured ones.", "threshold_shift_of_all_cells_V": {"mean": -0.477, "standard_error": 0.052, "cells": 123, "mean_from_the_stack_with_no_layer": -0.204}, "r2SCAN": {"vacuum_step_hafnia_less_silica_eV": -0.654, "slab_gap_eV": 1.097, "highest_filled_state_shares": {"Si": 0.0, "O": 0.94, "Hf": 0.05, "Nb": 0.0, "Ce": 0.01}, "lowest_empty_state_shares": {"Si": 0.0, "O": 0.03, "Hf": 0.0, "Nb": 0.0, "Ce": 0.96}, "threshold_shift_V": 0.033, "largest_force_left_eV_per_angstrom": 0.075, "dopants": {"Ce": {"effective_coordination_number": 5.39, "oxygen_bond_angstrom": 2.265, "share_of_its_oxygens_on_Si": 0.38, "share_of_its_oxygens_on_Hf": 0.5}, "Nb": {"effective_coordination_number": 4.95, "oxygen_bond_angstrom": 1.946, "share_of_its_oxygens_on_Si": 0.22, "share_of_its_oxygens_on_Hf": 0.44}}, "Si_O_Si_bridges": 42, "oxygens_on_one_Si": 12, "O_O_bonds": 0}, "structure_from_the_learned_potentials": {"cell_angstrom": [10.5, 10.5, 30.0], "elements": "Si O O Si Si O O O O Si O O O Si O Si O Si O O O O Si O Si Si Si Si O O Si O O O Si Si Si Si O O O O Si O O O Si O O O O O O O O Si O O O O O O O O O Si O Si O Si O Si O O O Hf O O Hf O Hf Hf Hf O O Hf Hf O Hf O O O Hf O Hf O O O O O Hf Hf O O Hf O Hf O O O O O O Hf Hf O O Hf O O O O O Hf O Hf O O O Hf O Hf O O O Hf Hf O O Hf O O O O O O O O O O Nb O O Nb Nb O O O Ce O O O Nb O O O Ce Ce Ce O", "tags": "01111010111010101101110001110011001101001000010100111111110111100010000121221121212121122221121111212221221111211112212212112222221221121211212111111111111111111111111111", "positions_angstrom": [[6.169, 8.598, 8.614], [0.71, 0.199, 11.497], [9.743, 3.097, 10.047], [9.817, 10.053, 10.99], [8.526, 5.661, 13.45], [3.147, 6.063, 6.855], [2.916, 5.312, 11.125], [7.966, 6.501, 6.112], [5.434, 8.152, 9.986], [9.293, 8.564, 13.353], [7.115, 5.771, 14.27], [3.481, 0.656, 8.275], [8.834, 7.137, 12.844], [1.668, 5.991, 7.545], [6.048, 8.102, 12.617], [1.436, 3.488, 6.246], [2.691, 0.314, 17.486], [1.822, 0.64, 12.605], [7.749, 8.847, 8.805], [1.066, 3.691, 15.223], [4.957, 1.089, 10.299], [1.694, 7.596, 11.503], [9.06, 3.06, 6.592], [9.16, 4.525, 7.236], [2.323, 1.757, 8.462], [9.971, 4.104, 11.337], [4.32, 4.844, 11.753], [1.69, 6.243, 10.605], [2.502, 4.258, 5.233], [5.231, 5.897, 5.455], [8.689, 7.776, 9.553], [8.643, 4.647, 12.144], [0.892, 1.212, 8.984], [1.892, 6.64, 9.025], [6.197, 7.374, 11.189], [0.293, 2.804, 14.046], [6.396, 6.218, 6.599], [6.082, 10.153, 18.656], [6.425, 4.864, 7.536], [9.197, 1.808, 7.625], [8.712, 8.889, 14.832], [5.918, 7.503, 7.454], [6.14, 3.351, 6.959], [2.119, 2.193, 6.91], [5.834, 2.175, 8.029], [2.916, 2.742, 9.602], [3.899, 4.96, 5.882], [2.96, 7.322, 13.774], [10.445, 3.09, 5.651], [4.702, 3.563, 6.21], [0.509, 10.217, 16.171], [2.548, 9.746, 12.988], [0.319, 5.391, 10.793], [0.322, 3.356, 12.511], [5.442, 5.957, 11.474], [3.88, 2.185, 10.81], [4.797, 3.434, 11.19], [9.096, 0.59, 9.986], [7.493, 2.953, 6.076], [3.869, 5.334, 19.084], [7.68, 7.039, 10.596], [9.91, 8.601, 10.236], [4.567, 0.024, 19.243], [9.209, 6.753, 8.443], [0.376, 6.528, 6.624], [5.028, 0.92, 8.693], [8.934, 9.751, 12.322], [9.854, 1.72, 9.107], [5.696, 10.062, 8.193], [9.309, 6.097, 6.994], [1.32, 4.409, 7.606], [1.918, 8.244, 12.984], [7.498, 10.062, 22.95], [7.554, 3.329, 19.046], [2.244, 2.327, 24.715], [5.748, 3.698, 23.24], [9.182, 6.18, 20.939], [9.061, 8.725, 20.865], [4.0, 6.282, 24.343], [5.827, 3.442, 21.132], [2.247, 3.697, 23.242], [2.37, 9.749, 19.236], [9.247, 8.948, 23.242], [0.362, 5.791, 19.098], [5.75, 5.136, 24.766], [7.533, 1.967, 20.71], [0.46, 7.209, 20.619], [7.496, 7.536, 22.758], [0.5, 6.283, 24.343], [0.495, 7.535, 22.758], [9.247, 7.578, 24.716], [5.662, 8.473, 21.17], [4.218, 1.624, 17.431], [5.749, 10.386, 24.765], [1.982, 4.544, 19.248], [0.594, 8.629, 19.156], [2.22, 3.386, 21.006], [9.168, 3.468, 21.14], [2.244, 7.576, 24.718], [9.088, 6.643, 16.455], [2.247, 8.947, 23.244], [7.499, 6.283, 24.342], [3.992, 7.535, 22.759], [7.421, 0.332, 19.322], [0.498, 1.034, 24.34], [0.497, 10.061, 22.952], [0.677, 1.942, 20.684], [3.762, 2.108, 15.44], [2.39, 8.639, 21.074], [0.31, 3.205, 19.166], [0.494, 2.285, 22.756], [5.641, 3.288, 16.813], [2.094, 5.467, 17.213], [9.199, 4.665, 19.483], [7.32, 7.371, 20.634], [9.247, 10.386, 24.766], [3.991, 2.285, 22.756], [5.826, 4.472, 19.278], [0.499, 4.812, 22.953], [2.248, 10.385, 24.766], [3.463, 7.89, 18.713], [5.745, 2.328, 24.711], [7.723, 6.061, 18.946], [3.949, 7.152, 20.64], [2.25, 5.135, 24.767], [3.998, 1.034, 24.341], [9.245, 2.328, 24.712], [3.998, 4.811, 22.952], [5.745, 7.578, 24.714], [9.248, 3.699, 23.24], [9.155, 1.372, 17.414], [7.498, 1.034, 24.339], [3.997, 10.061, 22.952], [5.942, 0.872, 21.302], [2.445, 0.784, 20.657], [5.747, 8.949, 23.241], [4.305, 1.694, 20.807], [7.493, 2.287, 22.755], [4.735, 2.67, 19.102], [9.403, 10.021, 19.313], [9.249, 5.136, 24.766], [0.634, 0.58, 19.033], [7.498, 4.814, 22.95], [8.892, 8.974, 17.595], [1.156, 1.402, 13.876], [6.498, 8.557, 18.729], [9.351, 0.953, 20.813], [2.176, 6.087, 20.799], [9.661, 4.272, 17.162], [5.748, 6.028, 20.633], [10.128, 8.662, 16.159], [9.836, 5.34, 14.396], [4.867, 7.706, 16.194], [4.875, 3.501, 15.018], [0.223, 5.383, 16.117], [2.955, 1.626, 11.996], [9.386, 2.42, 14.76], [4.216, 5.296, 15.678], [0.866, 1.809, 17.064], [0.417, 8.466, 13.653], [5.962, 0.444, 17.206], [4.324, 4.645, 13.36], [3.862, 6.404, 17.276], [2.514, 2.906, 17.888], [5.674, 5.822, 17.653], [0.9, 7.297, 16.1], [7.235, 7.262, 17.039], [5.028, 6.866, 14.101], [7.802, 2.38, 16.305], [6.458, 2.768, 14.473]]}, "structure_after_r2SCAN": {"cell_angstrom": [10.5, 10.5, 30.0], "elements": "Si O O Si Si O O O O Si O O O Si O Si O Si O O O O Si O Si Si Si Si O O Si O O O Si Si Si Si O O O O Si O O O Si O O O O O O O O Si O O O O O O O O O Si O Si O Si O Si O O O Hf O O Hf O Hf Hf Hf O O Hf Hf O Hf O O O Hf O Hf O O O O O Hf Hf O O Hf O Hf O O O O O O Hf Hf O O Hf O O O O O Hf O Hf O O O Hf O Hf O O O Hf Hf O O Hf O O O O O O O O O O Nb O O Nb Nb O O O Ce O O O Nb O O O Ce Ce Ce O", "tags": "01111010111010101101110001110011001101001000010100111111110111100010000121221121212121122221121111212221221111211112212212112222221221121211212111111111111111111111111111", "positions_angstrom": [[6.169, 8.598, 8.614], [0.875, 0.156, 11.454], [9.767, 3.105, 10.01], [9.954, 10.042, 10.986], [8.798, 5.58, 13.466], [3.147, 6.063, 6.855], [3.09, 5.348, 11.13], [7.966, 6.501, 6.112], [5.496, 8.133, 10.011], [9.546, 8.487, 13.384], [7.42, 5.749, 14.336], [3.481, 0.656, 8.275], [9.148, 7.047, 12.85], [1.668, 5.991, 7.545], [6.246, 8.132, 12.635], [1.436, 3.488, 6.246], [3.194, 0.188, 17.375], [2.018, 0.571, 12.54], [7.749, 8.847, 8.805], [1.457, 3.6, 15.075], [4.996, 1.086, 10.289], [1.756, 7.557, 11.489], [9.06, 3.06, 6.592], [9.16, 4.525, 7.236], [2.323, 1.757, 8.462], [10.082, 4.012, 11.343], [4.494, 4.839, 11.736], [1.802, 6.196, 10.609], [2.502, 4.258, 5.233], [5.231, 5.897, 5.455], [8.746, 7.818, 9.532], [8.775, 4.589, 12.145], [0.892, 1.212, 8.984], [1.892, 6.64, 9.025], [6.328, 7.411, 11.204], [0.559, 2.68, 14.024], [6.396, 6.218, 6.599], [6.595, 10.041, 18.545], [6.425, 4.864, 7.536], [9.197, 1.808, 7.625], [9.003, 8.749, 14.887], [5.918, 7.503, 7.454], [6.14, 3.351, 6.959], [2.119, 2.193, 6.91], [5.834, 2.175, 8.029], [2.944, 2.753, 9.578], [3.899, 4.96, 5.882], [3.201, 7.238, 13.67], [10.445, 3.09, 5.651], [4.702, 3.563, 6.21], [0.968, 10.016, 16.161], [2.779, 9.68, 12.851], [0.498, 5.266, 10.846], [0.384, 3.139, 12.47], [5.603, 5.988, 11.527], [3.954, 2.227, 10.765], [4.918, 3.474, 11.032], [9.157, 0.6, 10.055], [7.493, 2.953, 6.076], [4.381, 5.191, 19.014], [7.81, 7.09, 10.638], [10.002, 8.639, 10.145], [5.089, -0.08, 19.116], [9.209, 6.753, 8.443], [0.376, 6.528, 6.624], [5.028, 0.92, 8.693], [9.165, 9.671, 12.362], [9.854, 1.72, 9.107], [5.696, 10.062, 8.193], [9.309, 6.097, 6.994], [1.32, 4.409, 7.606], [2.146, 8.184, 12.938], [8.043, 9.918, 22.858], [8.063, 3.157, 18.906], [2.789, 2.183, 24.624], [6.293, 3.554, 23.148], [9.687, 6.028, 20.866], [9.6, 8.572, 20.737], [4.545, 6.138, 24.251], [6.378, 3.298, 21.02], [2.793, 3.553, 23.151], [2.898, 9.617, 19.155], [9.792, 8.804, 23.151], [0.864, 5.662, 19.045], [6.296, 4.993, 24.674], [8.067, 1.811, 20.628], [0.962, 7.09, 20.53], [8.041, 7.392, 22.667], [1.045, 6.14, 24.251], [1.04, 7.392, 22.666], [9.793, 7.434, 24.624], [6.215, 8.333, 21.06], [4.678, 1.522, 17.342], [6.295, 10.243, 24.674], [2.485, 4.423, 19.198], [1.136, 8.501, 19.06], [2.769, 3.234, 20.918], [9.671, 3.321, 21.043], [2.79, 7.433, 24.626], [9.569, 6.467, 16.349], [2.792, 8.804, 23.152], [8.045, 6.139, 24.25], [4.538, 7.392, 22.668], [7.926, 0.16, 19.257], [1.043, 0.89, 24.249], [1.043, 9.917, 22.86], [1.221, 1.789, 20.606], [4.315, 1.993, 15.328], [2.939, 8.506, 20.982], [0.844, 3.069, 19.103], [1.039, 2.141, 22.664], [6.113, 3.211, 16.786], [2.58, 5.342, 17.183], [9.709, 4.528, 19.401], [7.863, 7.218, 20.548], [9.793, 10.242, 24.674], [4.536, 2.141, 22.665], [6.327, 4.324, 19.181], [1.045, 4.668, 22.861], [2.794, 10.242, 24.675], [3.968, 7.755, 18.64], [6.29, 2.184, 24.62], [8.237, 5.919, 18.832], [4.481, 7.012, 20.57], [2.796, 4.991, 24.676], [4.543, 0.89, 24.249], [9.79, 2.184, 24.62], [4.543, 4.668, 22.861], [6.291, 7.434, 24.622], [9.793, 3.555, 23.148], [9.664, 1.144, 17.487], [8.044, 0.891, 24.247], [4.542, 9.917, 22.861], [6.469, 0.737, 21.22], [2.981, 0.638, 20.585], [6.292, 8.805, 23.15], [4.832, 1.555, 20.728], [8.039, 2.144, 22.664], [5.18, 2.558, 19.023], [9.944, 9.907, 19.176], [9.794, 4.993, 24.674], [1.196, 0.45, 18.95], [8.044, 4.67, 22.858], [9.398, 8.731, 17.552], [1.404, 1.266, 13.867], [6.93, 8.44, 18.528], [9.893, 0.802, 20.705], [2.694, 5.957, 20.711], [10.182, 4.12, 17.135], [6.276, 5.885, 20.532], [10.596, 8.471, 16.067], [10.118, 5.123, 14.323], [5.23, 7.601, 16.111], [5.391, 3.421, 14.948], [0.644, 5.235, 16.011], [3.072, 1.661, 11.971], [9.783, 2.246, 14.926], [4.669, 5.184, 15.63], [1.324, 1.667, 16.997], [0.681, 8.427, 13.714], [6.526, 0.411, 17.12], [4.627, 4.518, 13.318], [4.312, 6.269, 17.245], [2.986, 2.77, 17.737], [6.158, 5.724, 17.57], [1.381, 7.1, 15.963], [7.681, 7.127, 16.924], [5.282, 6.793, 14.062], [8.204, 2.184, 16.433], [6.998, 2.718, 14.471]]}, "run_times": ["melt and quench of 2 cells with the learned potential PET-MAD, 64 runs (170 atoms): 2,594 to 6,460 s each on 4 vCPUs (AMD EPYC, Intel Xeon).", "r²SCAN relaxation, 128 runs (170 atoms): 470 to 13,228 s each on 16 vCPUs (AMD EPYC, Intel Xeon).", "HSE06 single point, 4 runs (170 atoms): 803 to 1,091 s each on 16 vCPUs (AMD EPYC)."]}